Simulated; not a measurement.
{"formula": "SrPd3Ag2", "space_group": "P6/mmm", "property": "phonon-limited electrical resistivity", "method": {"name": "Harmonic phonons and their coupling to the electrons by linear response in r²SCAN, without spin–orbit coupling, and then the Boltzmann equation, whose result our own script scales to the converged plasma energy", "program": "dft", "known_error": "In our tests it gave 0.35 to 1.6 times the measured resistivities of 37 compounds, and typically 0.85 times."}, "notes": ["The mesh of phonons stands for a supercell 11 Å wide. The electrons' smearing of 0.4 eV, with which the phonons were calculated, can hide a weak charge-density wave. For the sums over the Fermi surface, the phonons and their coupling were interpolated onto a much denser mesh.", "The resistivity that is given without an axis is the inverse of the conductivity's mean over directions, the mean free path is a mean too, and the plasma energy a root mean square.", "In our tests on 20 superconductors, λ in r²SCAN was typically 1.5 times the value inferred from experiment."], "structure": {"cell": {"a": 5.519, "c": 4.461}, "sites": [["Sr", "1a", 0, 0, 0], ["Pd", "3g", 0.5, 0, 0.5], ["Ag", "2c", "1/3", "2/3", 0]], "relaxed_in": "r²SCAN", "starting_structure": "a calculated one from the Open Quantum Materials Database"}, "values": {"resistivity_300K_microohm_cm": 11, "resistivity_by_axis_300K_microohm_cm": {"a": 15, "c": 7.3}, "resistivity_rise_300K_percent_per_K": 0.34, "resistivity_77K_microohm_cm": 2.4, "resistivity_of_8nm_wire_along_best_of_three_axes_300K_microohm_cm": 28, "current_weighted_mean_free_path_300K_nm": 19, "drude_lifetime_300K_fs": 23, "electronic_thermal_conductivity_by_wiedemann_franz_300K_W_per_m_K": 65, "plasma_energy_eV": 4.4, "plasma_energy_by_axis_eV": {"a": 4.1, "c": 4.8}, "root_mean_square_fermi_speed_1e6_m_per_s": 0.65, "states_of_both_spins_at_fermi_level_per_eV_per_atom": 0.34, "electron_phonon_coupling_lambda": 0.23, "transport_electron_phonon_coupling": 0.2, "phonon_energy_below_which_half_of_the_transport_coupling_lies_meV": 7.5, "phonon_energy_below_which_half_of_the_resistivity_at_77K_lies_meV": 7.1}, "ground_state": {"method": "r²SCAN", "program": "dft", "energy_above_hull_meV_per_atom": 16, "magnetic_order": "none"}, "notes_on_the_results": {"notes": ["In μΩ cm, the resistivity is 1207 times the transport coupling, λ_tr, over the square of the plasma energy in eV, times 0.99 for how fully 300 K excites the phonons, and times 0.90 for the rest: the current favours the states that scatter least, and the bands change within kT of the Fermi level. The rise with temperature and the value at 77 K are by Ziman's formula, which at 77 K lay 10 to 80% above the full Boltzmann equation in our tests.", "The wire is a square one along c, the best of three directions at right angles, whose walls scatter every electron diffusely. Wires in other directions may differ: in our two tests on cubic metals, they gave up to 7% more in NiAl, and about twice as much in ReO₃.", "The mean free path isn't scaled to the converged plasma energy, and its convergence with the mesh for the Fermi surface wasn't checked. With an eighth of the points on the mesh for the Fermi surface, the resistivity comes out 2% lower, and changes by up to 2% along single directions, and the wire's differs by under 1%. The full mesh's density of states is within 3% of the converged one. The phonons' own mesh wasn't refined. At q = (0, 0, 0.5) and q = (0.5, 0, 0.5) in the reciprocal axes of the cell that is given, where a distortion would double the primitive cell, the phonons are merely interpolated, so an instability there could be missed."]}, "run_times": {"this_property": ["r²SCAN single point, 2 runs (6 atoms): 6 s (80 k-points) and 15 s (891 k-points) on 4 vCPUs (Intel Xeon).", "r²SCAN relaxation (6 atoms, 441 k-points, 3 steps): 14 s on 4 vCPUs (Intel Xeon).", "r²SCAN DFPT electron–phonon coupling with its ground state, Boltzmann resistivity and Eliashberg equations (6 atoms, 324 k-points, 12-point q-mesh, 6,144-point fine k- and q-mesh): 15 min on 16 vCPUs (Intel Xeon).", "Together these used 3.9 vCPU-hours."]}}